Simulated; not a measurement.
{"formula": "Nd2Te5", "space_group": "Cmcm", "property": "band gap", "method": {"name": "HSE06, without phonons or spin–orbit coupling", "program": "our DFT code", "known_error": "In our tests HSE06 closed several narrow gaps, of up to 0.3 eV, and an optical one of 0.75 eV. A zero can also be false where the real crystal has a lower symmetry."}, "notes": ["The calculation keeps the crystal's symmetry, so it could miss a gap that needs orbitals or charges to order, or atoms to pair.", "The remaining notes are on the crystal's structure and ground state.", "Nd is calculated as trivalent, with its 4f electrons held in the core, so their moment and levels are left out. Its PAW file is pslibrary's, regenerated with an added f projector that was set by agreement with VASP.", "The ground state's values with spin–orbit coupling are our DFT code's without it, plus the changes that VASP finds in r²SCAN, since our DFT code can't add it with our PAW files that hold 4f electrons in the core."], "values": {"band_gap_eV": 0.0}, "structure": {"cell": {"a": 4.436, "b": 44.608, "c": 4.393}, "sites": [["Nd", "4c", 0, 0.0986, 0.25], ["Nd", "4c", 0, 0.307, 0.25], ["Te", "4c", 0, 0.1731, 0.25], ["Te", "4c", 0, 0.3797, 0.25], ["Te", "4c", 0, 0.5421, 0.25], ["Te", "4c", 0, 0.7501, 0.25], ["Te", "4c", 0, 0.9581, 0.25]], "relaxed_in": "r²SCAN+rVV10", "starting_structure": "a measured one from the Crystallography Open Database"}, "ground_state": {"method": "r²SCAN+rVV10", "program": "our DFT code", "energy_above_hull_meV_per_atom": 1, "band_gap_eV": 0.0, "band_gap_with_spin_orbit_eV": 0.0, "magnetic_order_without_4f_moments": "none"}, "run_times": {"this_property": ["Our DFT code, HSE06 single point with band energies (14 atoms, 42 k-points, bands at 10 k-points): 8.0 min on 32 vCPUs (Intel Xeon)."]}}